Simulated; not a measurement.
{"material": "amorphous Zn₀.₉Si₀.₁O₁.₁ on 4H-SiC", "family": "amorphous insulators on GaN and silicon carbide", "design": {"channel": "4H-SiC", "host": "Zn", "guest": "Si", "share": 0.1, "nitrogen": 0}, "what": "one cell of amorphous Zn₀.₉Si₀.₁O₁.₁", "formula": "Zn58O72Si7", "method": "Quenched from the melt with the learned potential PET-MAD, which also gave the vibrations, and relaxed with its cell in r²SCAN (our DFT code). The gap with vibrations is from one snapshot, so its difference from the gap at rest is noisy. A gap is at Γ. It passes over one filled level for every 20 anions, and up to as many empty ones that are spread over fewer than ten atoms. The optical permittivity is from r²SCAN in VASP.", "check_against_measurements": {"summary": "Barriers for holes were compared with 18 photoemission values from three groups, mostly of simple oxides on GaN. A change of insulator within one group's values was 0.63 eV off, against 1.03 eV for predicting no change, but among the metal oxides alone it was hardly better than predicting no change. Barriers for electrons failed the same check (1.6 eV off, no better than no change), and oxynitrides, the interface's own dipole and the other properties are unchecked.", "properties": {"barrier for holes": {"bar": "missed, with an error in a change of 0.63 eV, where 0.5 was allowed and predicting no change gives 1.03", "least_change_taken_as_resolved": "0.65 eV"}}, "failed": {"barrier for electrons": "an error in a change of 1.63 eV, against a bar of 0.50 and 1.60 for predicting no change"}}, "known_limit": "Against 12 measured cases on GaN and SiC, ten of this method's conduction edges were within about 0.8 eV, as often high as low. MgO's was about 3 eV too low, and that of an oxide of Al and Ti 1.5 eV too high. So a change in the barrier for electrons between insulators was no better than predicting none.", "caveats": ["By our own rule, a cell is partly crystallised if its cations' strongest Bragg peak is over half a perfect crystal's. Glassy ones have 0.15 to 0.4 of it, and some lie between.", "The hybrid's gaps of these glasses can miss those of real films by about 2 eV either way. Silica's is 9.9 eV against a measured 8.9 (Afanas'ev and Stesmans, 2000), and MgO's barriers on GaN are 2.3 eV for holes and 0.1 for electrons, against a measured 1.2 and 2.8 (Supardan and colleagues, 2019)."], "quench_ps": 15.3, "partly_crystallised": false, "density_g_cm3": 4.897, "optical_permittivity_zz": 3.746, "gap_ev": {"r2scan": 1.764, "hse06": 3.018, "dielectric_dependent_pbe0": 3.911, "dielectric_dependent_pbe0_with_vibrations": 3.714}, "cations": {"Si": {"anions_around": 4.0, "median_bond_angstrom": 1.633}, "Zn": {"anions_around": 3.879, "median_bond_angstrom": 1.978}}, "largest_force_left_ev_angstrom": 0.064, "structure_from_learned_potential": {"lattice_angstrom": [[12.126, 0.0, 0.0], [0.0, 12.126, 0.0], [0.0, 0.0, 12.126]], "sites_fractional": [["O", 0.4294, 0.9092, 0.3769], ["O", 0.813, 0.5506, 0.7746], ["Zn", 0.0539, 0.0235, 0.78], ["O", 0.4811, 0.7226, 0.902], ["O", 0.4445, 0.5646, 0.1109], ["Zn", 0.8632, 0.2932, 0.5573], ["O", 0.4146, 0.7972, 0.1885], ["Zn", 0.9488, 0.512, 0.1425], ["Zn", 0.1379, 0.6861, 0.4236], ["O", 0.7246, 0.0034, 0.1852], ["O", 0.0713, 0.0788, 0.9349], ["Zn", 0.2013, 0.8312, 0.0451], ["Zn", 0.9628, 0.5981, 0.8087], ["Zn", 0.1387, 0.5729, 0.0183], ["O", 0.4368, 0.9539, 0.7881], ["O", 0.6415, 0.2426, 0.2827], ["Zn", 0.4493, 0.9215, 0.0907], ["Zn", 0.5978, 0.1277, 0.1803], ["O", 0.7998, 0.146, 0.5289], ["Zn", 0.9357, 0.7239, 0.0085], ["O", 0.907, 0.7509, 0.8565], ["O", 0.9172, 0.5532, 0.5177], ["Zn", 0.0718, 0.9952, 0.4453], ["O", 0.1753, 0.9438, 0.3396], ["Zn", 0.7071, 0.0025, 0.0134], ["O", 0.3047, 0.9384, 0.0231], ["O", 0.6681, 0.1985, 0.0515], ["O", 0.2572, 0.2596, 0.4997], ["O", 0.8678, 0.3666, 0.408], ["Zn", 0.8927, 0.8421, 0.4731], ["O", 0.4077, 0.5603, 0.5529], ["Zn", 0.3583, 0.2804, 0.8419], ["O", 0.8608, 0.2094, 0.2515], ["Si", 0.4513, 0.941, 0.6524], ["O", 0.676, 0.018, 0.3855], ["O", 0.8987, 0.2881, 0.8353], ["Zn", 0.367, 0.7035, 0.6044], ["Zn", 0.3475, 0.1639, 0.1248], ["Zn", 0.2536, 0.081, 0.6823], ["Zn", 0.2173, 0.5325, 0.761], ["O", 0.483, 0.1757, 0.439], ["Zn", 0.8722, 0.079, 0.1682], ["O", 0.6746, 0.3644, 0.9071], ["Zn", 0.1965, 0.8231, 0.6761], ["Zn", 0.7887, 0.5548, 0.6155], ["O", 0.2686, 0.6871, 0.7435], ["Zn", 0.0435, 0.2887, 0.7579], ["Zn", 0.3073, 0.9965, 0.8792], ["Zn", 0.4294, 0.067, 0.3431], ["O", 0.2475, 0.6804, 0.0186], ["Zn", 0.8694, 0.7061, 0.2822], ["O", 0.3592, 0.3179, 0.0992], ["Zn", 0.553, 0.8559, 0.8652], ["Zn", 0.9856, 0.2736, 0.3307], ["Si", 0.6296, 0.2394, 0.9278], ["O", 0.1064, 0.2975, 0.9198], ["Si", 0.1533, 0.1799, 0.9675], ["O", 0.1496, 0.3307, 0.3111], ["O", 0.5714, 0.9443, 0.9934], ["O", 0.476, 0.6907, 0.3704], ["Zn", 0.5154, 0.31, 0.3625], ["Zn", 0.6664, 0.4933, 0.2847], ["O", 0.0062, 0.7632, 0.3685], ["O", 0.9805, 0.515, 0.305], ["O", 0.7837, 0.5741, 0.348], ["O", 0.8961, 0.0182, 0.764], ["Zn", 0.7259, 0.4742, 0.0209], ["Zn", 0.7784, 0.3887, 0.7876], ["Zn", 0.6527, 0.7824, 0.6301], ["Si", 0.4806, 0.8056, 0.3058], ["O", 0.2463, 0.6224, 0.3003], ["O", 0.8915, 0.6591, 0.1382], ["Zn", 0.3357, 0.6536, 0.1753], ["Zn", 0.6771, 0.017, 0.5417], ["O", 0.1174, 0.471, 0.1347], ["Zn", 0.1092, 0.2159, 0.5414], ["O", 0.6833, 0.1503, 0.8393], ["Zn", 0.0042, 0.9766, 0.0343], ["Zn", 0.9658, 0.3782, 0.9585], ["Zn", 0.7418, 0.6721, 0.8532], ["Zn", 0.5525, 0.6015, 0.4732], ["O", 0.6615, 0.6364, 0.5781], ["O", 0.6073, 0.8394, 0.2727], ["O", 0.0123, 0.3278, 0.6023], ["O", 0.2741, 0.156, 0.9136], ["Zn", 0.0567, 0.4825, 0.5752], ["Zn", 0.3221, 0.5298, 0.4183], ["Si", 0.7062, 0.9252, 0.2948], ["Zn", 0.8333, 0.8727, 0.7745], ["O", 0.5539, 0.0271, 0.6344], ["O", 0.9979, 0.932, 0.5604], ["O", 0.3603, 0.3779, 0.348], ["Zn", 0.5266, 0.1231, 0.77], ["Zn", 0.752, 0.1705, 0.3737], ["O", 0.3285, 0.4307, 0.7935], ["O", 0.5862, 0.4482, 0.4141], ["Si", 0.2656, 0.2823, 0.3674], ["O", 0.8575, 0.3949, 0.0781], ["Zn", 0.8845, 0.0348, 0.6036], ["O", 0.3764, 0.173, 0.7151], ["O", 0.9988, 0.544, 0.9572], ["Zn", 0.8458, 0.1377, 0.8662], ["Zn", 0.4115, 0.2219, 0.5685], ["O", 0.6332, 0.4268, 0.1505], ["O", 0.2311, 0.7715, 0.5307], ["O", 0.8558, 0.0439, 0.003], ["O", 0.7751, 0.8874, 0.5846], ["O", 0.0699, 0.5143, 0.7307], ["Zn", 0.2092, 0.3477, 0.135], ["O", 0.5078, 0.3341, 0.6334], ["Zn", 0.4746, 0.4144, 0.1249], ["O", 0.4557, 0.063, 0.1794], ["O", 0.2878, 0.1662, 0.2986], ["Zn", 0.1435, 0.0947, 0.2576], ["Zn", 0.414, 0.4503, 0.6658], ["O", 0.1714, 0.1861, 0.1024], ["O", 0.1623, 0.532, 0.4716], ["O", 0.4992, 0.2257, 0.903], ["Zn", 0.3346, 0.6992, 0.8857], ["Zn", 0.5405, 0.6369, 0.0174], ["Zn", 0.0511, 0.8641, 0.2499], ["O", 0.6874, 0.8092, 0.7879], ["O", 0.7595, 0.3887, 0.6286], ["O", 0.1895, 0.9415, 0.7737], ["O", 0.0497, 0.829, 0.0785], ["O", 0.0553, 0.1471, 0.4057], ["O", 0.3362, 0.9735, 0.5891], ["O", 0.8155, 0.8552, 0.3272], ["O", 0.1103, 0.1485, 0.6902], ["Zn", 0.1386, 0.4992, 0.3007], ["O", 0.0155, 0.0145, 0.1959], ["Zn", 0.6258, 0.387, 0.5544], ["Zn", 0.2874, 0.895, 0.4448], ["Si", 0.8866, 0.5003, 0.3978], ["O", 0.6904, 0.62, 0.9884], ["Zn", 0.7513, 0.2998, 0.164], ["O", 0.4864, 0.815, 0.6213]]}, "structure_after_r2scan": {"lattice_angstrom": [[12.009, 0.046, -0.283], [0.046, 11.88, 0.156], [-0.283, 0.156, 12.227]], "sites_fractional": [["O", 0.426, 0.919, 0.3763], ["O", 0.823, 0.5579, 0.7813], ["Zn", 0.046, 0.0114, 0.7645], ["O", 0.4835, 0.7466, 0.9534], ["O", 0.4928, 0.5729, 0.1676], ["Zn", 0.8613, 0.2964, 0.5742], ["O", 0.4055, 0.806, 0.1919], ["Zn", 0.9451, 0.4959, 0.1512], ["Zn", 0.1505, 0.6832, 0.4274], ["O", 0.7306, 0.0012, 0.1884], ["O", 0.082, 0.06, 0.9263], ["Zn", 0.2146, 0.8098, 0.0624], ["Zn", 0.971, 0.6234, 0.8018], ["Zn", 0.1543, 0.5561, 0.0184], ["O", 0.426, 0.9298, 0.7812], ["O", 0.6361, 0.239, 0.2818], ["Zn", 0.45, 0.9199, 0.0808], ["Zn", 0.6061, 0.1217, 0.1805], ["O", 0.7774, 0.1571, 0.5397], ["Zn", 0.9405, 0.7361, 0.0212], ["O", 0.912, 0.7601, 0.8715], ["O", 0.8994, 0.5516, 0.5035], ["Zn", 0.0618, 0.026, 0.4324], ["O", 0.1693, 0.9492, 0.3473], ["Zn", 0.7102, 0.0056, 0.0153], ["O", 0.3003, 0.9263, 0.0136], ["O", 0.6747, 0.1985, 0.0494], ["O", 0.251, 0.256, 0.5017], ["O", 0.8133, 0.3607, 0.424], ["Zn", 0.9069, 0.826, 0.4793], ["O", 0.4062, 0.5526, 0.5583], ["Zn", 0.3421, 0.2701, 0.8321], ["O", 0.8623, 0.2202, 0.245], ["Si", 0.4536, 0.9402, 0.6519], ["O", 0.6945, 0.0171, 0.3921], ["O", 0.8987, 0.2838, 0.8353], ["Zn", 0.3719, 0.6984, 0.6184], ["Zn", 0.399, 0.1789, 0.0517], ["Zn", 0.2483, 0.0652, 0.6763], ["Zn", 0.1925, 0.5346, 0.7747], ["O", 0.492, 0.166, 0.4446], ["Zn", 0.8733, 0.0861, 0.166], ["O", 0.6666, 0.3771, 0.9042], ["Zn", 0.1676, 0.7747, 0.6813], ["Zn", 0.7901, 0.5567, 0.62], ["O", 0.2904, 0.6731, 0.7594], ["Zn", 0.0435, 0.2752, 0.7648], ["Zn", 0.2954, 0.9639, 0.866], ["Zn", 0.4268, 0.074, 0.3237], ["O", 0.2692, 0.6591, 0.0355], ["Zn", 0.8692, 0.7012, 0.2802], ["O", 0.3593, 0.3291, 0.1017], ["Zn", 0.5565, 0.8618, 0.8685], ["Zn", 0.9897, 0.2857, 0.3213], ["Si", 0.6228, 0.2501, 0.9317], ["O", 0.1154, 0.2846, 0.9148], ["Si", 0.159, 0.1637, 0.9676], ["O", 0.1523, 0.3246, 0.3027], ["O", 0.5695, 0.9609, 0.9897], ["O", 0.4709, 0.6964, 0.372], ["Zn", 0.5181, 0.3084, 0.3591], ["Zn", 0.6258, 0.5203, 0.2711], ["O", 0.0104, 0.7496, 0.3703], ["O", 0.9637, 0.4578, 0.3137], ["O", 0.7744, 0.5699, 0.3214], ["O", 0.887, 0.0213, 0.755], ["Zn", 0.7311, 0.4802, 0.0142], ["Zn", 0.779, 0.393, 0.7955], ["Zn", 0.6548, 0.7859, 0.6267], ["Si", 0.4763, 0.8154, 0.3089], ["O", 0.2463, 0.6119, 0.3014], ["O", 0.9195, 0.6523, 0.1455], ["Zn", 0.3523, 0.6465, 0.1951], ["Zn", 0.6232, 0.0836, 0.5106], ["O", 0.1085, 0.4623, 0.1335], ["Zn", 0.1017, 0.2391, 0.5543], ["O", 0.6682, 0.1679, 0.8361], ["Zn", 0.0092, 0.976, 0.0372], ["Zn", 0.9826, 0.377, 0.95], ["Zn", 0.745, 0.6754, 0.858], ["Zn", 0.5451, 0.6038, 0.4793], ["O", 0.6543, 0.632, 0.5873], ["O", 0.6034, 0.8469, 0.2759], ["O", 0.0106, 0.3541, 0.6232], ["O", 0.2858, 0.1442, 0.9261], ["Zn", 0.0472, 0.5105, 0.5749], ["Zn", 0.3188, 0.5179, 0.4261], ["Si", 0.7114, 0.925, 0.3012], ["Zn", 0.8321, 0.8683, 0.7639], ["O", 0.5603, 0.0256, 0.6426], ["O", 0.9929, 0.9477, 0.5441], ["O", 0.3614, 0.3686, 0.357], ["Zn", 0.5404, 0.164, 0.7333], ["Zn", 0.768, 0.1951, 0.3779], ["O", 0.2978, 0.4137, 0.7704], ["O", 0.5774, 0.4535, 0.4108], ["Si", 0.2637, 0.2748, 0.3703], ["O", 0.8695, 0.3967, 0.0552], ["Zn", 0.8564, 0.0207, 0.5878], ["O", 0.3744, 0.1653, 0.716], ["O", 0.069, 0.5169, 0.8911], ["Zn", 0.8384, 0.1336, 0.8586], ["Zn", 0.3995, 0.2081, 0.5628], ["O", 0.6441, 0.4266, 0.1406], ["O", 0.2379, 0.7664, 0.5358], ["O", 0.8589, 0.0447, 0.0023], ["O", 0.8006, 0.8528, 0.5989], ["O", 0.0763, 0.6297, 0.6854], ["Zn", 0.208, 0.3322, 0.142], ["O", 0.5117, 0.316, 0.6344], ["Zn", 0.4837, 0.4153, 0.1208], ["O", 0.4561, 0.0725, 0.1644], ["O", 0.2852, 0.1562, 0.3118], ["Zn", 0.1644, 0.0766, 0.2329], ["Zn", 0.4031, 0.4312, 0.6632], ["O", 0.164, 0.1762, 0.1003], ["O", 0.1565, 0.5196, 0.4667], ["O", 0.4876, 0.2476, 0.9285], ["Zn", 0.3498, 0.697, 0.8992], ["Zn", 0.5643, 0.6562, 0.0548], ["Zn", 0.0516, 0.8596, 0.2586], ["O", 0.6816, 0.8104, 0.7899], ["O", 0.7534, 0.3925, 0.6404], ["O", 0.179, 0.9209, 0.7531], ["O", 0.0623, 0.8278, 0.0928], ["O", 0.0134, 0.1769, 0.437], ["O", 0.3441, 0.988, 0.5785], ["O", 0.8171, 0.8439, 0.3323], ["O", 0.1129, 0.1476, 0.6922], ["Zn", 0.1288, 0.4973, 0.3006], ["O", 0.0141, 0.0144, 0.1986], ["Zn", 0.6234, 0.3892, 0.5515], ["Zn", 0.2874, 0.8977, 0.4531], ["Si", 0.8584, 0.4848, 0.3937], ["O", 0.7072, 0.6358, 0.0016], ["Zn", 0.7489, 0.3049, 0.1616], ["O", 0.489, 0.8152, 0.6124]]}, "run_times": ["r²SCAN and HSE06 on the channel's crystal in our DFT code (8 atoms): 8 s on 16 vCPUs (Intel Xeon).", "melt, quench and vibrations of the glass with PET-MAD, 6 runs (137 atoms): 2,350 to 3,089 s each on 4 vCPUs (AMD EPYC).", "r²SCAN relaxation of the glass in our DFT code, 6 runs (137 atoms): 147 to 1,502 s each on 16 vCPUs (AMD EPYC, Intel Xeon).", "levels of the glass in our DFT code, once with HSE06 and twice with dielectric-dependent PBE0, 6 runs (137 atoms): 474 to 1,198 s each on 16 vCPUs (AMD EPYC, Intel Xeon).", "melt and quench of the insulator on the channel with PET-MAD, 10 runs (308 atoms): 936 to 1,914 s each on 16 vCPUs (AMD EPYC, Intel Xeon).", "r²SCAN relaxation of the stack in our DFT code, 10 runs (404 atoms): 224 to 579 s each on 16 vCPUs (AMD EPYC, Intel Xeon)."]}